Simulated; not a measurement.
{"formula": "RhCuIn2", "space_group": "P4/mmm", "property": "relaxed structure and formation energy", "method": {"name": "r²SCAN", "program": "dft", "known_error": "On alloys and other crystals with few anions or none in our tests, it missed measured formation enthalpies by 0.05 eV per atom and volumes by 1.5% on average. Its competing phases and elements may have used any of our builds. Put on one zero, their energies agreed within 0.13 meV per atom in nine of ten, but about one magnetic run in fifty ended in another state."}, "notes": ["A learned potential took the relaxation's first steps, and DFT finished it. No distortion of lower symmetry was looked for, except any that an order of spins or orbitals brings, so the crystal may be unstable against one.", "The hull is built from a list of measured and predicted phases of these elements, in the same method. Most of those were relaxed by a learned potential and then loosely by DFT, which in a few left the potential's cell as it was.", "In our tests the cohesive energies of 22 transition metals missed by 0.4 eV per atom on average, and a compound carries its elements' errors in proportion.", "The states at the Fermi level are averaged over about 0.1 eV.", "The formation energy is relative to fcc Rh, fcc Cu and tetragonal In.", "Our list of phases has no other structure of this formula, so none was compared."], "structure": {"cell": {"a": 4.508, "c": 3.246}, "sites": [["Rh", "1a", 0, 0, 0], ["Cu", "1c", 0.5, 0.5, 0], ["In", "2e", 0, 0.5, 0.5]], "relaxed_in": "r²SCAN", "before_relaxation": {"source": "a calculated one from the Alexandria database", "space_group": "Pmm2", "cell": {"a": 3.263, "b": 4.578, "c": 4.585}, "sites": [["Rh", "1a", 0, 0, 0], ["Cu", "1b", 0, 0.5, 0.4776], ["In", "1c", 0.5, 0, 0.4959], ["In", "1d", 0.5, 0.5, 0.9823]]}}, "values": {"formation_energy_eV_per_atom": -0.221, "energy_above_hull_meV_per_atom": 110, "cohesive_energy_eV_per_atom": 3.75, "band_gap_eV": 0.0, "states_at_fermi_level_per_eV_per_atom": 0.36, "unenhanced_sommerfeld_coefficient_mJ_per_K2_per_mol_of_atoms": 0.84, "density_g_per_cm3": 9.97, "volume_Å3_per_atom": 16.49, "magnetic_order": "none", "dimensions_of_bonding": 3, "is_polar": false, "nearest_neighbours_Å": {"Cu–In": 2.78, "Rh–In": 2.78}, "neighbours": {"Rh": "8 In at 2.78 Å, 4 Cu at 3.19 Å and 2 Rh at 3.25 Å", "Cu": "8 In at 2.78 Å, 4 Rh at 3.19 Å and 2 Cu at 3.25 Å", "In": "4 Rh at 2.78 Å, 4 Cu at 2.78 Å and 6 In (4 at 3.19 and 2 at 3.25 Å)"}, "lowest_mixture_of_other_formulas": [{"formula": "RhIn3", "space_group": "P4_2/mnm", "share_of_atoms": 0.444, "formation_energy_eV_per_atom": -0.392, "structure_is_from": "the Materials Project"}, {"formula": "Rh5In6", "space_group": "P-3m1", "share_of_atoms": 0.306, "formation_energy_eV_per_atom": -0.512, "structure_is_from": "our own calculations"}, {"formula": "Cu", "share_of_atoms": 0.25}], "energy_above_that_mixture_meV_per_atom": 110}, "notes_on_the_results": {"notes": ["The crystal's relaxation began in space group Pmm2 with 4 atoms in the primitive cell, and ended within 0.03 Å of the higher symmetry of space group P4/mmm.", "No lower state came from starting with parallel or opposed spins."]}, "run_times": {"relaxation_and_ground_state": ["The learned potential PET-MAD, first guess at the structure, which DFT may not use (4 atoms): 13 s on 4 vCPUs (AMD EPYC).", "r²SCAN single point, 10 runs: from 5 s (4 atoms, 128 k-points, spin-polarised) to 39 s (8 atoms, 224 k-points, spin-polarised, light settings) on 4 vCPUs, summing to 2.7 min.", "r²SCAN relaxation (4 atoms, 560 k-points, 7 steps): 16 s on 4 vCPUs (AMD EPYC).", "r²SCAN relaxation (4 atoms, 3,146 k-points, 5 steps): 14 s on 16 vCPUs (AMD EPYC).", "r²SCAN single point with band energies (4 atoms, 648 k-points, bands at 518 k-points): 12 s on 4 vCPUs (AMD EPYC).", "Together these used 17 vCPU-minutes."]}}